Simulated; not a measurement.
{"formula": "TiF4", "space_group": "C2/c", "property": "electric field gradients and quadrupole couplings", "method": {"name": "r²SCAN+rVV10", "program": "our DFT code", "known_error": "In our tests on 74 crystals, 83 quadrupole couplings of various elements lay typically 10% from the measured ones, and within 25% four times in five, though small ones can be far off."}, "notes": ["The gradients are for atoms at rest. Vzz is the tensor's principal value of largest size. A coupling is the size of eQVzz/h, for the isotope's tabulated quadrupole moment Q (Stone, IAEA, INDC(NDS)-0833, 2021). A site's number counts its element's sites in the structure's order.", "The remaining notes are on the crystal's structure and ground state.", "The gap of a halide in r²SCAN+rVV10 is typically 25 to 35% too narrow, by our tests."], "caution": "Some of these results are doubtful; see the notes after them.", "structure": {"cell": {"a": 5.564, "b": 11.514, "c": 4.853, "beta": 124.2}, "sites": [["Ti", "4e", 0, 0.0907, 0.25], ["F", "8f", 0.2163, 0.0499, 0.7059], ["F", "8f", 0.252, 0.1843, 0.265]], "relaxed_in": "r²SCAN+rVV10", "starting_structure": "a calculated one from the Alexandria database"}, "values": {"sites": {"Ti": {"Vzz_1e21_V_per_m2": -2.29, "asymmetry": 0.4, "Vzz_axis": "along a", "isotope": "49Ti", "quadrupole_coupling_size_MHz": 13.7, "highest_NQR_line_MHz": 2.88}, "F1": {"Vzz_1e21_V_per_m2": 5.48, "asymmetry": 0.83}, "F2": {"Vzz_1e21_V_per_m2": 3.77, "asymmetry": 0.46}}}, "ground_state": {"method": "r²SCAN+rVV10", "program": "our DFT code", "energy_above_hull_meV_per_atom": 30, "magnetic_order": "none"}, "repeats": [{"of": "a calculation of field gradients", "report": ["Electric field gradients at Ti, by VASP in r²SCAN+rVV10, for the crystal at rest. Vzz is the tensor's principal value of largest size, in 10²¹ V/m², and η its asymmetry. C_Q is the size of eQVzz/h, for ⁴⁹Ti, which has spin 7/2 and Q = +247 mb. Every atom is held where it was in our DFT code's calculation of the field gradients.", "Ti: Vzz = −2.41 along a and η = 0.34, so ⁴⁹Ti has C_Q = 14.4 MHz and its highest NQR line at 3.04 MHz.", "Vzz at other sites: F1 +5.58 (with η = 0.83, so of unsure sign), F2 +3.89.", "In our tests in r²SCAN, gradients of over 10²¹ V/m² differed between the two codes by 2.5% in the median, and by 14% or more at one site in ten.", "The number of sites follows from the structure, which the repeat holds, so it isn't checked."]}], "notes_on_the_results": {"notes": ["Where the asymmetry is near 1, Vzz's sign and axis say little.", "The remaining notes are on the crystal's structure and ground state.", "The crystal lies 30 meV per atom above another structure of this formula, one from our own calculations in space group P-42_1m.", "Another structure of this formula, one from the Materials Project in space group Pnma, lies 21 meV per atom below the crystal."]}, "run_times": {"this_property": ["Our DFT code, r²SCAN+rVV10 single point with electric field gradients (10 atoms, 320 k-points): 6 s on 16 vCPUs (AMD EPYC)."]}}